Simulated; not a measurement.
{"reaction": "[PdCl(H₂O)₃]⁺ + Cl⁻ ⇌ [PdCl₂(H₂O)₂] + H₂O", "what": "Binding of Cl⁻, to give Pd(II) with 2 × chloride, at a net charge of 0", "ligand": {"name": "chloride", "as_a_neutral_molecule": "HCl", "SMILES_without_its_movable_protons,_and_with_its_donors_numbered": "[Cl-:1]"}, "about": "An equilibrium in water at 25 °C and infinite dilution, of the sort that decides what wet etches, cleans and polishes dissolve and keep in solution. A complex here has one central atom, and is given in its lowest form found, with whatever number of bound waters that has. Ions and ligands are crossed to fill series, so many of these species would really precipitate, polymerise or react further, or form too slowly to be seen, and none of that is considered.", "series": ["Binding of Cl⁻, to give M(II) with 2 × chloride, at a net charge of 0", "Binding of L, with a charge of −1, to give Pd(II) with 2 × L, at a net charge of 0", "Binding of Cl⁻, to give Pd(II) with n × chloride, at a net charge of +2 − n"], "method": {"solvent": "There are two models of the water, both inside a continuum. The fuller one gives each solute 12 explicit outer waters, beyond any that are bound to its centre. The other has no outer waters. The continuum has no hydrogen bonds, and hydrates small or highly charged ions too weakly, so without outer waters a reaction that neutralises charge is often too favourable by many powers of ten.", "structures": "The learned potential OrbMol-v2, with a cheap continuum and corrections from DFT, searched the number of bound waters, the donors, the protons' places, the shape and the conformation. The lowest forms were then relaxed in B3LYP-D4 by PySCF, in C-PCM water with SMD's radii, with def2-SVP on H to F, def2-TZVP on heavier atoms (less the main groups' f functions), and diffuse functions on N, chalcogens and halogens. They were ranked by their free energy in ωB97M-V, the main method, less 8 kJ/mol for each bound water, which is our estimate of its gain from outer waters. The lowest was given outer waters, as were any close second and any likely form with one or two more bound waters, which may last only among outer ones. The lowest of those was then taken, by that method and the potential's vibrations, or by DFT's own where those were in doubt. It's used in every method. The model with no outer waters uses the form from which that cluster was begun, which needn't be its own lowest. Except under its clusters, a species is described below as it is with no outer waters.", "outer_waters": "The learned potential searched about 250 arrangements of the outer waters on that form, and B3LYP-D4 relaxed the whole of the likeliest cluster in which the solute keeps its protons and ligands. Its vibrations are from one-sided differences of DFT's forces, less the potential's estimate of their anharmonic error. A solute X has the chemical potential of X(H₂O)₁₂, less that of (H₂O)₁₂ at a twelfth of the liquid's concentration. One minimum so stands for the liquid's many arrangements. Bound waters may come off as it relaxes, which leaves more than 12 outer ones, and those further ones are subtracted at water's own chemical potential. The solute's conformation isn't searched again among the waters, so it may keep an inner hydrogen bond that they would really open. A free ligand, or an ion with only water's ligands, usually has the mean of two or three independent searches. Any CCSD(T) value with outer waters is ωB97M-V's, plus what CCSD(T) changes in the reaction without them, in which each proton is for this counted as H₃O⁺ less H₂O. There is none if a species has another form among the waters.", "free_energies": "All methods share the terms for nuclear motion: a rigid rotor with B3LYP-D4's unscaled harmonic vibrations, from differences of its forces, with Grimme's free-rotor entropy for modes under about 100 cm⁻¹. Small imaginary wavenumbers, which waters' nearly free turns often give, count as real. The terms include the spin's multiplicity and the symmetry number, which for a complex and its clusters is that of its donors on the nearest ideal polyhedron, halved if it's chiral and its ligand isn't. A linear complex has the whole molecule's, if that is larger. Other forms, conformers and orbital degeneracy aren't counted. Solutes are at 1 mol/L, and water is the pure liquid.", "energies": "Final energies are single points by PySCF, in the def2-TZVPD basis with density fitting, in SMD's continuum of water at 25 °C, with SMD18's radii for Br and I and at least 2 Å for each metal. Elements past Kr have def2's scalar-relativistic core potentials, and there is no other relativity, no spin–orbit coupling and no counterpoise correction. The second continuum is C-PCM, with 1.2 times the van der Waals radii (1.32 Å for H, and at least 2.4 Å for metals) and no surface tensions. The values in a vacuum are on the same structures. There most ions with two or more negative charges don't bind their last electrons, which only the basis holds in. CCSD(T) is a composite estimate of its basis limit in a vacuum, with ωB97M-V's solvation energy added: Hartree–Fock in quadruple zeta, MP2's correlation extrapolated from triple and quadruple zeta (both by PySCF), and Psi4's DLPNO-CCSD(T) less its local MP2 in triple zeta, with its normal cut-offs, but for a tight one on pairs and looser ones on triples. The bases are jun-cc-pV(n+d)Z for H, B to F and Al to Cl, cc-pwCVnZ for the d block, and aug-cc-pwCVnZ less its highest diffuse shell for the heavier p block, with core potentials from Cu on. The d block's outer cores and the heavier p block's d shells are correlated, and other cores are frozen. On 14 small reactions of ours, the local approximation was 0.014 eV (0.6% of their mean size) from canonical CCSD(T) on average, and at most 0.04 eV (3%), and bound every complex a little too weakly.", "water": "With outer waters, a water molecule's chemical potential is the step from (H₂O)₁₂ to (H₂O)₁₃, by the means of about 16 searches of each. Without them, it's that of one molecule in the continuum, at 55.34 mol/L.", "properties": "Charges, spins and Wiberg's bond orders are of ωB97M-V's orbitals in SMD, in intrinsic atomic orbitals that are built on the free atoms' Hartree–Fock orbitals. The frontier levels are that calculation's too, where the lowest empty one is often a diffuse state, and the dipole is about the centre of mass.", "tests": "Of 464 species that were searched again with twice the starts, 13 came out over 14 kJ/mol lower with outer waters, which is 2.5 powers of ten in a constant, and 13 as much higher. The largest fall was 25 kJ/mol. Of 925 searches of outer waters on ions that had several, 1 ended over 25 kJ/mol above their middle one, or the lower of two. Such a stray is left out, but wouldn't be noticed in a complex with a ligand, which nearly always has only one. In 189 reactions with no outer waters, ωB97M-V/def2-QZVPPD was 2.9 kJ/mol from the main method on average (4.2% of their free energies' mean size). In 189 reactions with no outer waters, ωB97M-V by Psi4 was 0.9 kJ/mol from the main method on average (1.3% of their free energies' mean size).", "runs": "The runs below include those on rival forms, whose warnings needn't apply to the forms that are used."}, "results": [{"model": "with 12 outer waters", "equation": "[PdCl(H₂O)₃]⁺ + Cl⁻ ⇌ [PdCl₂(H₂O)₂] + H₂O", "known_error": "Against 553 binding constants that were measured, or follow from measured constants, ωB97M-V's values with 12 outer waters were 2.5 powers of ten off on average (50% of their mean size), with a mean error of +1.8. The other methods' average misses were: PBE0-D3(BJ) 3.3, r²SCAN-D4 2.9, CCSD(T) 2.5 (on 131). Between like-charged cases that differ only in the ion or the ligand, the 2741 changes were off by 67% of their measured mean size, and 92% of the 1754 of a power of ten or more had the right sign. Within one oxidation state, the 2708 changes were off by 67% of their measured mean size, and 92% of the 1736 of a power of ten or more had the right sign. The check of ωB97M-V, whose marks were 2 powers of ten, 50% and 85%, was missed. For the 270 with a ligand that we class, like this one, as binding by one donor, the mean error was +0.3, with a standard deviation of 1.9. For the 47 with this case's charges, the mean error was +0.0, with a standard deviation of 2.1. For the 11 with this ion, the mean error was +0.3, with a standard deviation of 1.9. For the 39 with this ligand, the mean error was −1.0, with a standard deviation of 2.0.", "scatter": "Independent searches of one solute's outer waters scatter by about 6 kJ/mol, which here is a standard deviation of about 1.5 in the value.", "log₁₀ K of binding": {"ωB97M-V": 2.8, "PBE0-D3(BJ)": 4.2, "r²SCAN-D4": 3.4, "CCSD(T)": 4.5}, "agreement": "The 4 methods agree in sign, and span 1.7, or 61% of ωB97M-V's value. They share the structures and the model of the water, whose errors aren't in that spread."}, {"model": "with no outer waters", "equation": "[PdCl(H₂O)₃]⁺ + Cl⁻ ⇌ [PdCl₂(H₂O)₂] + H₂O", "known_error": "Against 553 binding constants that were measured, or follow from measured constants, ωB97M-V's values with no outer waters were 9.3 powers of ten off on average (185% of their mean size), with a mean error of +9.3. The other methods' average misses were: PBE0-D3(BJ) 10.0, r²SCAN-D4 10.1, LC-ωPBE-D3(BJ) 10.4, CCSD(T) 9.1 (on 188). Between like-charged cases that differ only in the ion or the ligand, the 2741 changes were off by 121% of their measured mean size, and 93% of the 1754 of a power of ten or more had the right sign. Within one oxidation state, the 2708 changes were off by 120% of their measured mean size, and 93% of the 1736 of a power of ten or more had the right sign. The check of ωB97M-V, whose marks were 2 powers of ten, 50% and 85%, was missed. For the 270 with a ligand that we class, like this one, as binding by one donor, the mean error was +6.9, with a standard deviation of 5.1. For the 47 with this case's charges, the mean error was +7.4, with a standard deviation of 4.2. For the 11 with this ion, the mean error was +6.0, with a standard deviation of 3.2. For the 39 with this ligand, the mean error was +8.3, with a standard deviation of 4.2.", "log₁₀ K of binding": {"ωB97M-V": 13.6, "PBE0-D3(BJ)": 14.9, "r²SCAN-D4": 15.1, "LC-ωPBE-D3(BJ)": 13.9, "CCSD(T)": 15.4}, "agreement": "The 5 methods agree in sign, and span 1.8, or 13% of ωB97M-V's value. They share the structures and the model of the water, whose errors aren't in that spread.", "in_another_continuum": {"ωB97M-V in C-PCM": 12.9}}], "free_energy's_parts_kJ_per_mol": {"ωB97M-V energy in a vacuum": -531.3, "ωB97M-V SMD solvation": 462.4, "B3LYP-D4 nuclear motion, with spin and symmetry": -8.8, "total with no outer waters": -77.7, "ωB97M-V change to the model with outer waters": 61.9, "total with 12 outer waters": -15.8}, "species": [{"species": "[PdCl(H₂O)₃]⁺", "spin": "singlet", "spins_tried": ["singlet"], "coordination_number": 4, "shape": "square planar", "opposite_each_other": ["Cl and H₂O", "H₂O and H₂O"], "bonds_to_the_centre": [{"donor": "Cl", "B3LYP-D4_lengths_Å": [2.281], "ωB97M-V_bond_orders": [0.58]}, {"donor": "H₂O", "B3LYP-D4_lengths_Å": [2.046, 2.049, 2.102], "ωB97M-V_bond_orders": [0.32, 0.32, 0.24]}], "ωB97M-V_charges_e": {"Pd": 0.96, "Cl": -0.56, "H₂O, on average": 0.2}, "most_positive_proton": {"on": "O", "ωB97M-V_charge_e": 0.454, "B3LYP-D4_bond_length_Å": 0.976}, "ωB97M-V_levels_eV": {"highest filled": -10.22, "lowest empty": -1.029}, "ωB97M-V_dipole_D": 10.91, "ωB97M-V_SMD_solvation_energy_kJ_per_mol": -349.1, "CCSD_T1_diagnostic": 0.02, "B3LYP-D4_zero_point_energy_kJ_per_mol": 203.9, "symmetry_number": 2, "searched": {"relaxations by the learned potential": 264, "constitutions ranked by DFT": 4, "forms that DFT began to relax": 5}, "its_clusters_with_outer_waters": [{"hydrogen_bonds_given_to_the_outer_waters": 6, "hydrogen_bonds_taken_from_them": 3, "ωB97M-V_charge_on_them_e": 0.44, "B3LYP-D4_bonds_to_the_centre_Å": {"Cl": [2.314], "H₂O": [2.038, 2.043, 2.079]}, "ωB97M-V_chemical_potential_less_that_with_no_outer_waters_kJ_per_mol": -32.5}]}, {"species": "Cl⁻", "spin": "singlet", "ωB97M-V_most_negative_donor's_charge_e": -1.0, "ωB97M-V_levels_eV": {"highest filled": -8.9, "lowest empty": 2.17}, "ωB97M-V_dipole_D": 0.0, "ωB97M-V_SMD_solvation_energy_kJ_per_mol": -269.7, "CCSD_T1_diagnostic": 0.0066, "B3LYP-D4_zero_point_energy_kJ_per_mol": 0.0, "symmetry_number": 1, "its_clusters_with_outer_waters": [{"hydrogen_bonds_given_to_the_outer_waters": 0, "hydrogen_bonds_taken_from_them": 4, "ωB97M-V_charge_on_them_e": -0.25, "ωB97M-V_chemical_potential_less_that_with_no_outer_waters_kJ_per_mol": -32.2}, {"hydrogen_bonds_given_to_the_outer_waters": 0, "hydrogen_bonds_taken_from_them": 4, "ωB97M-V_charge_on_them_e": -0.27, "ωB97M-V_chemical_potential_less_that_with_no_outer_waters_kJ_per_mol": -30.5}, {"hydrogen_bonds_given_to_the_outer_waters": 0, "hydrogen_bonds_taken_from_them": 4, "ωB97M-V_charge_on_them_e": -0.26, "ωB97M-V_chemical_potential_less_that_with_no_outer_waters_kJ_per_mol": -31.9}]}, {"species": "[PdCl₂(H₂O)₂]", "spin": "singlet", "spins_tried": ["singlet"], "coordination_number": 4, "shape": "square planar", "opposite_each_other": ["Cl and H₂O", "Cl and H₂O"], "bonds_to_the_centre": [{"donor": "Cl", "B3LYP-D4_lengths_Å": [2.289, 2.29], "ωB97M-V_bond_orders": [0.55, 0.55]}, {"donor": "H₂O", "B3LYP-D4_lengths_Å": [2.113, 2.114], "ωB97M-V_bond_orders": [0.23, 0.23]}], "ωB97M-V_charges_e": {"Pd": 0.83, "Cl, on average": -0.57, "H₂O, on average": 0.16}, "most_positive_proton": {"on": "O", "ωB97M-V_charge_e": 0.445, "B3LYP-D4_bond_length_Å": 0.974}, "ωB97M-V_levels_eV": {"highest filled": -9.713, "lowest empty": -0.798}, "ωB97M-V_dipole_D": 13.08, "ωB97M-V_SMD_solvation_energy_kJ_per_mol": -125.6, "CCSD_T1_diagnostic": 0.021, "B3LYP-D4_zero_point_energy_kJ_per_mol": 137.7, "symmetry_number": 2, "searched": {"relaxations by the learned potential": 264, "constitutions ranked by DFT": 8, "forms that DFT began to relax": 6}, "B3LYP-D4_harmonic_wavenumbers_cm⁻¹": "70 100 130 141 152 160 164 312 333 379 381 572 582 693 710 1583 1583 3705 3708 3779 3781", "B3LYP-D4_atoms_Å": "Pd 0.000 0.000 0.000; Cl 0.024 -2.283 0.163; Cl -1.156 0.271 1.957; O 1.106 -0.151 -1.794; O 0.074 2.102 -0.216; H 1.187 -1.079 -2.081; H 0.674 0.314 -2.533; H -0.450 2.549 0.472; H -0.301 2.400 -1.064", "its_clusters_with_outer_waters": [{"hydrogen_bonds_given_to_the_outer_waters": 4, "hydrogen_bonds_taken_from_them": 4, "ωB97M-V_charge_on_them_e": 0.21, "B3LYP-D4_bonds_to_the_centre_Å": {"Cl": [2.313, 2.318], "H₂O": [2.077, 2.094]}, "ωB97M-V_chemical_potential_less_that_with_no_outer_waters_kJ_per_mol": -11.2}], "the_first_cluster's_B3LYP-D4_atoms_Å": "Pd 0.000 0.000 0.000; Cl 1.125 -1.959 0.499; Cl -0.963 0.065 2.108; O 0.856 -0.017 -1.911; O -1.049 1.687 -0.607; H 0.139 -0.408 -2.503; H 0.974 0.922 -2.201; H -1.468 2.214 0.135; H -1.786 1.412 -1.246; O -4.727 2.647 0.792; H -4.783 1.787 0.309; H -5.078 3.307 0.175; O -3.290 -1.664 0.607; H -2.649 -1.168 1.154; H -2.726 -2.147 -0.039; O -1.191 -1.069 -3.202; H -1.360 -1.803 -2.569; H -1.859 -0.382 -2.967; O -0.622 3.769 -4.483; H -0.284 3.356 -5.292; H -0.071 3.392 -3.750; O 0.753 2.707 -2.379; H 0.023 2.533 -1.741; H 1.331 3.336 -1.880; O -4.789 0.247 -0.561; H -4.280 -0.494 -0.128; H -5.654 -0.121 -0.795; O -1.517 -2.950 -1.152; H -0.675 -2.852 -0.661; H -1.619 -3.903 -1.302; O -2.850 0.955 -2.333; H -3.069 1.721 -2.924; H -3.662 0.723 -1.821; O -3.218 3.064 -3.998; H -3.631 3.829 -3.570; H -2.286 3.345 -4.187; O -2.128 3.060 1.373; H -1.929 2.436 2.092; H -3.102 2.959 1.192; O 2.010 4.432 -0.654; H 1.198 4.677 -0.147; H 2.348 5.269 -1.008; O -0.277 5.079 0.770; H -0.770 5.794 0.340; H -0.951 4.393 0.972"}], "run_times": ["a search by a learned potential (OrbMol-v2, with a cheap continuum), with single points by B3LYP-D4 in C-PCM water in PySCF, 3 runs (3 to 12 atoms): 18 to 74 s each on 8 vCPUs (AMD EPYC, Intel Xeon).", "relaxation of the likeliest forms by B3LYP-D4 in C-PCM water, in PySCF, 3 runs (3 to 11 atoms): 17 to 187 s each on 4 vCPUs (AMD EPYC, Intel Xeon).", "a search by a learned potential (OrbMol-v2, with a cheap continuum), with single points and forces by B3LYP-D4 in C-PCM water in PySCF, 2 runs (11 to 12 atoms): 68 to 71 s each on 8 vCPUs (AMD EPYC, Intel Xeon).", "vibrations by B3LYP-D4 in C-PCM water, in PySCF, 3 runs (3 to 11 atoms): 5 to 221 s each on 4 vCPUs (AMD EPYC).", "def2-TZVPD single points in PySCF, in four functionals in SMD water, and in ωB97M-V also in C-PCM and a vacuum, 9 runs (1 to 11 atoms): 9 to 302 s each on 4 vCPUs (AMD EPYC, Intel Xeon).", "a search of outer waters by a learned potential (OrbMol-v2, with a cheap continuum), 5 runs (37 to 47 atoms): 419 to 643 s each on 32 vCPUs (AMD EPYC).", "relaxation with outer waters by B3LYP-D4 in C-PCM water, in PySCF, 5 runs (37 to 47 atoms): 310 to 857 s each on 16 vCPUs (AMD EPYC, Intel Xeon).", "vibrations with outer waters by B3LYP-D4 in C-PCM water, in PySCF, 7 runs (37 to 47 atoms): 642 to 1,622 s each on 32 vCPUs (AMD EPYC).", "def2-TZVPD single points in PySCF, in three functionals in SMD water, 2 runs (45 to 47 atoms): 866 to 1,318 s each on 16 vCPUs (AMD EPYC, Intel Xeon).", "single point by B3LYP-D4 in C-PCM water, in PySCF (1 atoms): 11 s on 4 vCPUs (AMD EPYC).", "def2-TZVPD single points in PySCF, in three functionals in SMD water, 3 runs (37 atoms): 535 to 639 s each on 8 vCPUs (AMD EPYC, Intel Xeon)."]}